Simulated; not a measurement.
{"formula": "HfPtSn", "space_group": "F-43m", "property": "infrared spectrum", "method": {"name": "r²SCAN, from the harmonic vibrations at Γ and the Born charges", "program": "dft", "known_error": "In our tests of r²SCAN on 200 measured infrared and Raman lines of 41 crystals, half of the frequencies were within 1.6% and nine in ten within 7%, soft ones worst, but no intensity was compared with a measurement."}, "notes": ["By symmetry, the optical modes are 2T2, seen in both Raman and infrared spectra.", "The lines are at their harmonic, transverse frequencies. Stability away from Γ wasn't calculated. Intensities are areas, averaged over directions and for a mole of the formula as it's written. A relative one has the largest as 100. Only the main shares of the kinetic energy are given.", "The values leave out spin–orbit coupling.", "The remaining notes are on the crystal's structure and ground state.", "In an intermetallic compound, boride, carbide or silicide of a transition metal, the gap in r²SCAN can be too wide as well as too narrow.", "With spin–orbit coupling a gap in r²SCAN is usually too narrow, so it needn't be nearer the real one than the gap without."], "structure": {"cell": {"a": 6.344}, "sites": [["Hf", "4a", 0, 0, 0], ["Pt", "4c", 0.25, 0.25, 0.25], ["Sn", "4b", 0.5, 0.5, 0.5]], "relaxed_in": "r²SCAN", "starting_structure": "a calculated one from the Open Quantum Materials Database"}, "values": {"infrared_active_lines": 2, "strongest_line_cm-1": 171, "its_intensity_km_per_mol": 238, "total_intensity_km_per_mol": 404, "highest_polar_longitudinal_frequency_cm-1": 187, "lines": [{"frequency_cm-1": 153, "symmetry": "T2", "relative_intensity": 69, "raman_active": true, "kinetic_energy": "Hf 64%, Pt 21%"}, {"frequency_cm-1": 171, "symmetry": "T2", "relative_intensity": 100, "raman_active": true, "kinetic_energy": "Sn 61%, Pt 39%"}]}, "ground_state": {"method": "r²SCAN", "program": "dft", "energy_above_hull_meV_per_atom": 0, "magnetic_order": "none"}, "notes_on_the_results": {"notes": ["The Born charges, as means over directions and each element's atoms, are 2.60 for Hf, −4.02 for Pt and 1.43 for Sn. A flat surface's strongest phonon polariton, at which the permittivity is −1, lies at 186 cm⁻¹."]}, "run_times": {"this_property": ["r²SCAN DFPT Γ-point phonons, permittivity and Born charges with their ground state (3 atoms, 6×6×6 k-mesh, further k-points of its own for the field's response): 14 s on 4 vCPUs (AMD EPYC)."]}}